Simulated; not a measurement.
{"formula": "LiBaPO4", "space_group": "P31c", "property": "Bader charges", "method": {"name": "r²SCAN, with Bader's analysis of the density", "program": "our DFT code", "known_error": "In our tests on over 100 crystals, our DFT code's and VASP's mean charges of an element differed by 0.01 e in the median, and by about 0.3 e at most, in perchlorates, where our DFT code's match a calculation with all the electrons."}, "notes": ["A Bader charge is not an oxidation state: in a salt it's usually smaller, and in an alloy it also counts how the atoms share the space.", "Our own script averages the atoms' charges, and gives any maximum of the density on a bond between two like atoms of a non-metal or metalloid to those atoms.", "The remaining notes are on the crystal's structure and ground state.", "The gap in r²SCAN is typically 20 to 30% too narrow, by our tests."], "structure": {"cell": {"a": 5.116, "c": 8.692}, "sites": [["Li", "2b", "1/3", "2/3", 0], ["Ba", "2a", 0, 0, 0.1923], ["P", "2b", "1/3", "2/3", 0.3956], ["O", "2b", "1/3", "2/3", 0.2175], ["O", "6c", 0.0519, 0.3757, 0.4505]], "relaxed_in": "r²SCAN", "starting_structure": "a calculated one from the Open Quantum Materials Database"}, "values": {"mean_charges_e": {"Li": 0.9, "Ba": 1.68, "P": 3.86, "O": -1.61}, "mean_basin_volumes_Å3": {"Li": 2.9, "Ba": 25.1, "P": 2.8, "O": 16.6}}, "ground_state": {"method": "r²SCAN", "program": "our DFT code", "energy_above_hull_meV_per_atom": 7, "magnetic_order": "none"}, "notes_on_the_results": {"notes": ["The remaining notes are on the crystal's structure and ground state.", "The crystal's relaxation began in space group Cc with 14 atoms in the primitive cell, and ended within 0.03 Å of the higher symmetry of space group P31c."]}, "run_times": {"this_property": ["Our DFT code, r²SCAN single point with Bader charges (14 atoms, 180 k-points): 35 s on 4 vCPUs (AMD EPYC)."]}}